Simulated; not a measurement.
{"formula": "TiMo2Cr", "space_group": "F-43m", "property": "Bader charges", "method": {"name": "r²SCAN, with Bader's analysis of the density", "program": "our DFT code", "known_error": "In our tests on over 100 crystals, our DFT code's and VASP's mean charges of an element differed by 0.01 e in the median, and by about 0.3 e at most, in perchlorates, where our DFT code's match a calculation with all the electrons."}, "notes": ["Sites are numbered by element in the order of the structure's list, and are given only where an element's atoms differ by 0.05 e or more.", "A Bader charge is not an oxidation state: in a salt it's usually smaller, and in an alloy it also counts how the atoms share the space.", "Our own script averages the atoms' charges, and gives any maximum of the density on a bond between two like atoms of a non-metal or metalloid to those atoms.", "Electrons between the atoms, as in an electride, count as an atom's unless the density has a maximum there.", "The remaining notes are on the crystal's structure and ground state.", "r²SCAN puts the magnetic metals Cr, Fe and Co too low in energy beside many of their compounds, so one that has been made can seem unstable, most of all where that element is among its competing phases.", "r²SCAN can give a metal moments that are too large, or that the real one lacks, and can choose the wrong order."], "caution": "The crystal's structure or ground state is in some doubt; see the notes after the results.", "structure": {"cell": {"a": 6.195}, "sites": [["Ti", "4a", 0, 0, 0], ["Mo", "4b", 0.5, 0.5, 0.5], ["Mo", "4c", 0.25, 0.25, 0.25], ["Cr", "4d", 0.75, 0.75, 0.75]], "relaxed_in": "r²SCAN", "starting_structure": "a calculated one from the Open Quantum Materials Database"}, "values": {"mean_charges_e": {"Ti": 1.16, "Mo": -0.56, "Cr": -0.04}, "charges_of_unlike_sites_e": {"Mo1": -0.46, "Mo2": -0.66}, "mean_basin_volumes_Å3": {"Ti": 10.0, "Mo": 18.0, "Cr": 13.4}}, "ground_state": {"method": "r²SCAN", "program": "our DFT code", "energy_above_hull_meV_per_atom": 133, "magnetic_order": "antiferromagnetic"}, "notes_on_the_results": {"notes": ["The remaining notes are on the crystal's structure and ground state.", "In its magnetic order, a distortion strains the crystal by up to 0.6%, which is averaged out in the structure that is given."]}, "run_times": {"this_property": ["Our DFT code, r²SCAN single point with Bader charges (8 atoms, 2,048 k-points, spin-polarised): 55 s on 16 vCPUs (AMD EPYC)."]}}